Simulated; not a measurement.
{"formula": "SrCa8As6", "space_group": "R-3", "property": "point defect", "of": {"defect": "Sr on Ca's site", "site": ["Ca", "6c", 0, 0, 0.333]}, "method": {"name": "r²SCAN+rVV10 supercell at one k-point, searched from several starting structures in PBEsol, corrected for its size, and set against HSE06's band edges", "program": "VASP 6.6.1, with our DFT code for the band edges and the permittivity, and pydefect 0.10.1 for the correction"}, "notes": ["Charges from +2 to −2 were calculated, in a supercell of 60 atoms whose images lie 12.0 Å apart. There, at one mean-value k-point, away from Γ, VASP relaxed 16 defect structures with PBEsol, and then, with r²SCAN+rVV10, the best at each charge that the defect held. A relaxation stops, often at its first step in the second functional, once it is predicted to gain under 4 meV more in the first or 8 meV in the second, and that gain is counted. One that runs out of steps may have up to 50 meV left. The size correction (after Kumagai and Oba) uses a static permittivity of 12.7 to 16.7 by axis. Of two sites it is on the one that is lowest at a charge of 0, by 0.39 eV in PBEsol. Its other charges were started only there, and on another site its levels may differ.", "An electron that might trap itself beside it wasn't sought. Only the nearest neighbours are listed, so longer bonds may be left out.", "The remaining notes are on the crystal's structure and ground state.", "The gap in r²SCAN+rVV10 is typically 20 to 30% too narrow, by our tests."], "structure": {"cell": {"a": 8.282, "c": 21.805}, "sites": [["Sr", "3a", 0, 0, 0], ["Ca", "6c", 0, 0, 0.333], ["Ca", "18f", 0.0006, 0.335, 0.7816], ["As", "18f", 0.0008, 0.3375, 0.9224]], "relaxed_in": "r²SCAN+rVV10", "starting_structure": "a calculated one from the Alexandria database"}, "values": {"host_band_gap_eV": 2.05, "stable_charges": [0], "transition_levels": [], "formation_energy_with_fermi_level_at_valence_band_top_eV": {"0": -0.08}, "formation_energy_with_fermi_level_in_mid_gap_eV": -0.08, "growth_for_these_energies": {"favours_the_defect": "most", "chemical_potentials_from_elements_at_0_K_eV": {"Sr": -1.46, "Ca": -1.37}, "in_equilibrium_with": ["the phases into which the crystal would decompose, in its place", "solid Ca₃As₂ from our own calculations", "solid SrCa₂As₂ (structure by analogy)"]}}, "ground_state": {"method": "r²SCAN+rVV10", "program": "our DFT code", "energy_above_hull_meV_per_atom": 20, "magnetic_order": "none"}, "notes_on_the_results": {"notes": ["Aligned by the mean electrostatic potential, HSE06's valence-band top lies 0.16 eV below r²SCAN+rVV10's, and its conduction-band bottom 0.19 eV above r²SCAN+rVV10's, whose gap is 1.69 eV with the supercell's settings. Unless it is said below, a deep level stays put while those edges move, so its depth changes by that edge's shift.", "The defect is neutral at every Fermi level, with no level in the gap.", "At a charge of 0, it has 6 As at 3.27 Å and 6 Ca at 3.76 Å, where Ca had 6 As at 3.22 Å and 6 Ca at 3.73 Å.", "These energies put the crystal 20 meV per atom above its competing phases of other formulas, which is within the functional's error, so it is taken as level with them, which narrows the chemical potentials' range or fixes them.", "When neutral it costs about nothing, so it mixes freely with the host."], "on_the_method": {"known_error": "This sort of defect wasn't checked systematically, but donors' levels deeper than 0.1 eV were 0.4 eV from measured ones on average, and anion vacancies' 0.6 eV; formation energies were 0.5 eV off for Schottky and Frenkel pairs, nearly all in halides, and a like calculation of neutral oxygen vacancies was 0.8 eV off."}}, "run_times": {"this_property": ["Our DFT code, r²SCAN single point, 2 runs (15 atoms): 11 s (3×3×3 k-mesh) and 18 s (98 k-points) on 4 vCPUs (AMD EPYC).", "Our DFT code, r²SCAN single point with band energies, 2 runs (15 atoms, 3×3×3 k-mesh): 10 s (bands at 31 k-points) and 11 s (bands at 44 k-points) on 16 vCPUs (AMD EPYC).", "Our DFT code, r²SCAN single point with band energies (15 atoms, 3×3×3 k-mesh, bands at 7 k-points): 15 s on 4 vCPUs (AMD EPYC).", "Our DFT code, HSE06 single point with band energies (15 atoms, 3×3×3 k-mesh, bands at 4 k-points): 1.8 min on 16 vCPUs (AMD EPYC).", "Our DFT code, r²SCAN single point with band energies (15 atoms, 4×4×4 k-mesh, bands at 4 k-points): 9 s on 4 vCPUs (AMD EPYC).", "Our DFT code, r²SCAN DFPT Γ-point phonons, permittivity and Born charges with their ground state (15 atoms, 50 k-points, further k-points of its own for the field's response): 70 s on 16 vCPUs (Intel Xeon).", "pydefect, finite-size charge corrections, 13 runs: 2 to 4 s each on 4 vCPUs, summing to 34 s.", "Its runs, timed or not, include those on the perfect crystal, and any on an element, but not those behind its hull of competing phases."]}}